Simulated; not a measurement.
{"material": "amorphous SiO₂/largely crystalline HfO₂ with an oxide layer of 50% Al and 50% Mg, at 3.6×10¹⁴ cations/cm²", "family": "thinner and thicker dipole layers between amorphous silica and largely crystalline hafnia", "design": {"dopant": "Mg", "codopant": "Al", "share": 50, "cations": 4}, "added_cations_1e14_per_cm2": {"Al": 1.81, "Mg": 1.81}, "method": "Learned potentials made this structure. NEP89 quenched the two films, and PET-MAD relaxed them, and then, with every mass set to 25 u, melted the middle of the stack at 5000 K, held it at 3200 K for 4.5 ps, cooled it to 1400 K in 9 ps and then to 100 K, and relaxed it. r²SCAN at 500 eV (PAW, Γ point, dipole correction) then relaxed it for up to 12 steps, towards 0.12 eV/Å. Atoms tagged 0 stayed where the potentials put them, and those tagged 2 moved as one body. The undoped stacks' and crystalline oxides' values were calculated beforehand in the DFT code, with the same PAW files. A threshold shift is the vacuum step of a blank, which is the same stack with a layer of HfO₂, less this stack's. The blank's layer has as many cations as this one. What HSE06 adds to the blank is taken from a blank with eight. No cell was tested for whether bonds still join the silica to the hafnia.", "check_against_measurements": "At this dose the method failed its check. With La, Al and Y, mean shifts from the blank were 0.165 V off, where predicting no shift gives 0.166, though the three came out in the measured order. From the stack with no layer, which wasn't the check's zero, they were 0.05 V off. The measured values were interpolated or scaled from other doses, and the other elements and quantities are unchecked at this one. Measured with Al alone, in other stacks: +40 mV for each 10¹⁴/cm² (Suarez-Segovia et al., IEEE Electron Device Letters), and +0.12 V for 0.56 nm of its oxide (Zheng et al., IEEE Transactions on Electron Devices, 2022). Measured with Mg alone, in other stacks: −0.2 V (Ritzenthaler et al., ICICDT 2015) and −0.5 V (Sato et al., VLSI Symposium 2008), both at unknown doses.", "limits": "There is no silicon channel, gate metal or fixed charge, and the layer was put at the interface by hand. The potentials have no explicit long-range electrostatics. PET-MAD's energies favour large dipoles more than r²SCAN's do, so it probably exaggerates differences between layers. The slab's free faces can set its gap. The melt's height is fixed by an assumed volume for each oxide, which the added thickness mostly repeats.", "note": "This is one small glass. Its step scatters from glass to glass by 0.6 to 1.2 V, depending on the layer, so only the mean of many is a prediction. A state's shares are as the DFT code divides it among the atoms, and another division would give other shares.", "zero_of_the_shifts": "The blank only adds HfO₂ to HfO₂, which should shift nothing, yet its vacuum step lies 0.21 ± 0.05 V from that of the stack with no layer, for an unknown cause. So the zero of these shifts is unsure by about that much, and those from the blank were mostly more negative than the measured ones. This layer's mean shift is negative from the blank and positive from the stack with no layer, so the calculation doesn't show which way it moves a threshold.", "threshold_shift_of_all_cells_V": {"mean": -0.054, "standard_error": 0.075, "cells": 126, "mean_from_the_stack_with_no_layer": 0.156}, "r2SCAN": {"vacuum_step_hafnia_less_silica_eV": -2.394, "slab_gap_eV": 3.86, "highest_filled_state_shares": {"O": 0.95, "Si": 0.04, "Hf": 0.0, "Mg": 0.01, "Al": 0.0}, "lowest_empty_state_shares": {"O": 0.41, "Si": 0.0, "Hf": 0.59, "Mg": 0.0, "Al": 0.0}, "threshold_shift_V": 0.552, "largest_force_left_eV_per_angstrom": 0.102, "dopants": {"Al": {"effective_coordination_number": 4.1, "oxygen_bond_angstrom": 1.798, "share_of_its_oxygens_on_Si": 0.22, "share_of_its_oxygens_on_Hf": 0.78}, "Mg": {"effective_coordination_number": 4.01, "oxygen_bond_angstrom": 1.99, "share_of_its_oxygens_on_Si": 0.62, "share_of_its_oxygens_on_Hf": 0.62}}, "Si_O_Si_bridges": 44, "oxygens_on_one_Si": 8, "O_O_bonds": 0}, "structure_from_the_learned_potentials": {"cell_angstrom": [10.5, 10.5, 28.0], "elements": "O Si O Si O O O Si Si Si Si O O O O O O O Si O O O O O O O O Si Si O O O Si Si Si Si O O O O O Si O Si Si O O Si O O O Si Si Si O O Si O O O O O O O O O O Si Si O O Si O O O Hf Hf O O O O Hf Hf O O Hf O O O Hf Hf O Hf O O O O O O Hf Hf Hf O Hf Hf O O O O O O O O O Hf Hf Hf O O O O Hf Hf O O O Hf O O Hf O Hf Hf O Hf O O O O Hf O O O O Mg O O O Al O Mg Al O", "tags": "000111001000100001110011001000101100001100001110000111111100111110111110122111221122221221111121112222111211111111122221222222111121212122122222111111111", "positions_angstrom": [[5.39, 8.342, 6.13], [2.246, 3.444, 6.214], [2.34, 6.485, 8.198], [2.332, 5.325, 12.46], [8.993, 5.198, 10.92], [10.431, 9.305, 15.153], [1.194, 2.421, 5.496], [0.856, 8.887, 6.712], [7.7, 4.328, 10.477], [4.861, 2.137, 6.828], [2.404, 6.354, 6.569], [0.125, 1.775, 7.821], [9.71, 9.164, 10.582], [1.341, 10.381, 6.275], [5.27, 7.155, 8.446], [6.27, 3.005, 6.84], [5.158, 4.375, 8.689], [3.541, 3.294, 10.615], [2.219, 0.743, 11.083], [5.618, 5.596, 13.882], [3.773, 2.955, 5.921], [7.704, 4.504, 8.724], [8.169, 8.315, 14.962], [3.869, 5.676, 11.951], [3.962, 6.274, 6.2], [1.108, 8.76, 8.31], [2.346, 7.824, 10.517], [6.443, 4.4, 7.693], [5.823, 9.786, 6.744], [7.312, 9.922, 6.155], [7.762, 0.312, 10.558], [1.628, 7.661, 5.974], [5.294, 4.984, 12.436], [6.886, 1.536, 11.076], [0.986, 2.712, 8.801], [5.941, 8.342, 9.301], [6.418, 5.698, 6.701], [5.719, 9.681, 8.372], [3.537, 10.452, 10.568], [0.91, 6.496, 16.582], [4.353, 1.982, 8.38], [0.433, 1.247, 6.318], [5.031, 0.62, 6.27], [8.786, 10.09, 6.708], [10.271, 9.421, 12.058], [5.391, 8.685, 10.781], [4.044, 9.308, 12.928], [1.553, 7.498, 9.212], [9.752, 8.802, 6.445], [9.444, 0.815, 5.856], [1.853, 4.984, 5.879], [3.518, 2.94, 12.234], [10.482, 5.282, 10.289], [4.735, 9.94, 11.589], [1.166, 10.261, 11.832], [2.89, 1.486, 12.388], [8.944, 9.738, 14.646], [5.956, 2.357, 10.079], [0.121, 3.906, 9.449], [8.699, 10.322, 8.323], [7.553, 8.253, 9.496], [6.41, 5.051, 11.244], [5.003, 3.368, 12.716], [0.155, 6.644, 9.475], [1.514, 1.689, 9.987], [2.088, 3.343, 7.813], [1.162, 5.242, 11.385], [8.429, 9.611, 9.724], [4.665, 3.068, 9.485], [7.912, 2.845, 11.268], [5.778, 0.664, 11.985], [5.295, 6.881, 6.844], [9.141, 10.048, 13.032], [8.015, 0.806, 22.5], [7.686, 9.556, 20.686], [4.979, 6.017, 18.412], [5.181, 9.602, 18.344], [1.042, 7.741, 18.842], [10.455, 0.811, 22.449], [5.158, 9.563, 20.49], [0.383, 8.094, 12.756], [10.118, 6.184, 18.254], [1.324, 4.306, 20.975], [2.764, 4.305, 22.502], [5.205, 7.811, 22.448], [9.16, 6.056, 22.075], [3.807, 4.316, 18.651], [8.014, 4.306, 22.504], [2.437, 2.556, 20.687], [7.735, 4.227, 17.254], [2.387, 7.962, 17.197], [2.468, 3.835, 13.083], [5.127, 2.484, 18.391], [3.866, 7.768, 18.488], [2.765, 0.805, 22.501], [3.737, 2.548, 16.83], [6.773, 9.709, 17.081], [6.329, 4.291, 18.846], [7.687, 2.558, 20.688], [3.909, 6.056, 22.076], [3.91, 9.555, 22.075], [6.574, 4.308, 20.976], [9.069, 8.097, 18.011], [7.353, 7.721, 16.673], [10.232, 9.655, 18.441], [2.437, 9.556, 20.687], [2.436, 8.252, 15.156], [6.345, 7.674, 18.703], [3.621, 5.839, 16.483], [3.828, 9.83, 16.723], [9.072, 4.396, 18.752], [3.841, 0.816, 18.777], [1.963, 6.354, 13.609], [1.086, 4.471, 18.604], [10.228, 2.634, 18.243], [1.323, 0.806, 20.976], [9.16, 2.557, 22.077], [10.455, 4.312, 22.445], [10.409, 2.563, 20.491], [8.288, 0.488, 15.37], [8.015, 7.806, 22.501], [1.324, 7.806, 20.973], [9.16, 9.556, 22.076], [2.764, 7.805, 22.499], [10.408, 9.566, 20.489], [10.408, 6.065, 20.49], [2.484, 0.88, 17.37], [6.196, 5.686, 16.713], [6.32, 0.81, 18.901], [2.519, 4.176, 17.169], [2.437, 6.055, 20.687], [0.683, 7.521, 14.71], [6.574, 7.806, 20.975], [1.047, 0.941, 18.89], [6.574, 0.806, 20.975], [1.319, 9.673, 17.21], [7.687, 6.056, 20.689], [10.456, 7.811, 22.446], [1.272, 2.529, 16.879], [3.91, 2.555, 22.077], [5.159, 2.562, 20.493], [5.204, 4.31, 22.448], [5.205, 0.808, 22.447], [5.158, 6.065, 20.491], [2.415, 8.275, 12.312], [8.68, 6.0, 16.763], [9.113, 2.977, 16.655], [5.454, 7.833, 15.656], [7.623, 0.854, 16.96], [6.613, 2.397, 16.976], [4.239, 9.119, 14.867], [5.067, 6.16, 15.402], [9.068, 0.762, 18.087]]}, "structure_after_r2SCAN": {"cell_angstrom": [10.5, 10.5, 28.0], "elements": "O Si O Si O O O Si Si Si Si O O O O O O O Si O O O O O O O O Si Si O O O Si Si Si Si O O O O O Si O Si Si O O Si O O O Si Si Si O O Si O O O O O O O O O O Si Si O O Si O O O Hf Hf O O O O Hf Hf O O Hf O O O Hf Hf O Hf O O O O O O Hf Hf Hf O Hf Hf O O O O O O O O O Hf Hf Hf O O O O Hf Hf O O O Hf O O Hf O Hf Hf O Hf O O O O Hf O O O O Mg O O O Al O Mg Al O", "tags": "000111001000100001110011001000101100001100001110000111111100111110111110122111221122221221111121112222111211111111122221222222111121212122122222111111111", "positions_angstrom": [[5.39, 8.342, 6.13], [2.246, 3.444, 6.214], [2.34, 6.485, 8.198], [2.443, 5.56, 12.373], [9.042, 5.225, 10.926], [10.731, 9.661, 15.115], [1.194, 2.421, 5.496], [0.856, 8.887, 6.712], [7.755, 4.373, 10.449], [4.861, 2.137, 6.828], [2.404, 6.354, 6.569], [0.125, 1.775, 7.821], [9.746, 9.267, 10.593], [1.341, 10.381, 6.275], [5.27, 7.155, 8.446], [6.27, 3.005, 6.84], [5.158, 4.375, 8.689], [3.569, 3.361, 10.629], [2.346, 0.907, 11.099], [5.738, 5.888, 13.759], [3.773, 2.955, 5.921], [7.704, 4.504, 8.724], [8.401, 8.904, 14.812], [3.978, 5.796, 11.808], [3.962, 6.274, 6.2], [1.108, 8.76, 8.31], [2.367, 7.829, 10.503], [6.443, 4.4, 7.693], [5.823, 9.786, 6.744], [7.312, 9.922, 6.155], [7.756, 0.342, 10.526], [1.628, 7.661, 5.974], [5.38, 5.14, 12.38], [6.948, 1.598, 11.067], [0.986, 2.712, 8.801], [5.941, 8.342, 9.301], [6.418, 5.698, 6.701], [5.719, 9.681, 8.372], [3.697, 10.698, 10.565], [1.371, 6.911, 16.551], [4.353, 1.982, 8.38], [0.433, 1.247, 6.318], [5.031, 0.62, 6.27], [8.786, 10.09, 6.708], [10.393, 9.62, 12.007], [5.396, 8.753, 10.768], [4.118, 9.478, 12.86], [1.553, 7.498, 9.212], [9.752, 8.802, 6.445], [9.444, 0.815, 5.856], [1.853, 4.984, 5.879], [3.554, 3.138, 12.269], [10.524, 5.292, 10.291], [4.853, 10.07, 11.553], [1.373, 10.283, 11.741], [2.884, 1.69, 12.445], [9.302, 10.254, 14.573], [5.949, 2.371, 10.106], [0.121, 3.906, 9.449], [8.699, 10.322, 8.323], [7.558, 8.268, 9.529], [6.487, 5.124, 11.194], [5.055, 3.545, 12.742], [0.158, 6.655, 9.47], [1.55, 1.753, 9.999], [2.088, 3.343, 7.813], [1.207, 5.306, 11.391], [8.438, 9.629, 9.728], [4.668, 3.073, 9.485], [7.96, 2.891, 11.231], [5.902, 0.744, 12.056], [5.295, 6.881, 6.844], [9.466, 10.535, 12.959], [8.462, 1.42, 22.339], [8.134, 10.17, 20.526], [5.405, 6.605, 18.252], [5.567, 10.184, 18.185], [1.454, 8.354, 18.694], [10.903, 1.425, 22.288], [5.605, 10.176, 20.33], [0.375, 8.296, 12.792], [10.517, 6.787, 18.14], [1.771, 4.92, 20.814], [3.211, 4.919, 22.341], [5.652, 8.424, 22.288], [9.608, 6.67, 21.914], [4.238, 4.913, 18.534], [8.462, 4.92, 22.343], [2.884, 3.17, 20.527], [8.19, 4.828, 17.075], [2.779, 8.54, 17.071], [2.577, 4.114, 13.121], [5.568, 3.103, 18.221], [4.288, 8.369, 18.344], [3.212, 1.419, 22.341], [4.172, 3.165, 16.699], [7.139, 10.269, 16.936], [6.773, 4.907, 18.682], [8.134, 3.171, 20.527], [4.356, 6.669, 21.916], [4.357, 10.168, 21.914], [7.021, 4.921, 20.816], [9.484, 8.685, 17.886], [7.715, 8.274, 16.522], [10.652, 10.255, 18.276], [2.884, 10.17, 20.526], [2.712, 8.658, 15.046], [6.767, 8.253, 18.552], [4.045, 6.416, 16.395], [4.199, 10.371, 16.558], [9.485, 5.0, 18.604], [4.299, 1.404, 18.595], [2.191, 6.724, 13.447], [1.518, 5.024, 18.534], [10.667, 3.236, 18.088], [1.77, 1.42, 20.815], [9.608, 3.17, 21.916], [10.903, 4.925, 22.285], [10.857, 3.177, 20.33], [8.767, 1.033, 15.346], [8.462, 8.42, 22.34], [1.772, 8.42, 20.813], [9.607, 10.17, 21.915], [3.212, 8.418, 22.339], [10.856, 10.179, 20.329], [10.855, 6.679, 20.329], [2.917, 1.478, 17.207], [6.626, 6.254, 16.532], [6.784, 1.412, 18.717], [2.918, 4.786, 17.067], [2.884, 6.669, 20.526], [0.953, 7.867, 14.68], [7.021, 8.42, 20.815], [1.498, 1.539, 18.732], [7.021, 1.419, 20.814], [1.729, 10.275, 17.049], [8.134, 6.669, 20.528], [10.903, 8.425, 22.285], [1.71, 3.13, 16.74], [4.357, 3.169, 21.916], [5.606, 3.176, 20.332], [5.652, 4.924, 22.287], [5.652, 1.422, 22.287], [5.605, 6.679, 20.331], [2.516, 8.466, 12.227], [9.134, 6.614, 16.571], [9.605, 3.628, 16.488], [5.801, 8.341, 15.479], [8.003, 1.404, 16.905], [7.076, 3.001, 16.833], [4.504, 9.572, 14.731], [5.433, 6.663, 15.244], [9.492, 1.378, 17.984]]}, "run_times": ["melt and quench of 2 cells with the learned potential PET-MAD, 64 runs (153 atoms): 1,910 to 5,342 s each on 4 vCPUs (AMD EPYC, Intel Xeon).", "r²SCAN relaxation, 128 runs (153 atoms): 105 to 599 s each on 16 vCPUs (AMD EPYC, Intel Xeon).", "HSE06 single point, 3 runs (153 atoms): 315 to 392 s each on 16 vCPUs (AMD EPYC)."]}